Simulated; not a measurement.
{"formula": "La8RuRh2Pt", "space_group": "P2/m", "property": "relaxed structure and formation energy", "method": {"name": "r²SCAN", "program": "dft", "known_error": "On alloys and other crystals with few anions or none in our tests, it missed measured formation enthalpies by 0.05 eV per atom and volumes by 1.5% on average. Its competing phases and elements may have used any of our builds. Put on one zero, their energies agreed within 0.13 meV per atom in nine of ten, but about one magnetic run in fifty ended in another state."}, "notes": ["A learned potential took the relaxation's first steps, and DFT finished it. No distortion of lower symmetry was looked for, except any that an order of spins or orbitals brings, so the crystal may be unstable against one.", "The values with spin–orbit coupling rest on a further run, with no atom moved. All the others leave it out.", "The hull is built from a list of measured and predicted phases of these elements, in the same method. Most of those were relaxed by a learned potential and then loosely by DFT, which in a few left the potential's cell as it was.", "In our tests the cohesive energies of 22 transition metals missed by 0.4 eV per atom on average, and a compound carries its elements' errors in proportion.", "The states at the Fermi level are averaged over about 0.1 eV.", "A label such as La1 counts that element's sites, in the structure's order.", "The formation energy is relative to double hcp La, hcp Ru, fcc Rh and fcc Pt.", "Our list of phases has no other structure of this formula, so none was compared."], "structure": {"cell": {"a": 6.802, "b": 8.594, "c": 6.838, "beta": 90.04}, "sites": [["La", "2m", 0.2758, 0, 0.6705], ["La", "2n", 0.2831, 0.5, 0.663], ["La", "4o", 0.2205, 0.2405, 0.1686], ["Ru", "1a", 0, 0, 0], ["Rh", "2l", 0.5, 0.2501, 0.5], ["Pt", "1b", 0, 0.5, 0]], "relaxed_in": "r²SCAN", "before_relaxation": {"source": "a calculated one from the Alexandria database", "space_group": "P2/m", "cell": {"a": 6.769, "b": 8.585, "c": 6.855, "beta": 90.01}, "sites": [["La", "2m", 0.2648, 0, 0.6679], ["La", "2n", 0.2732, 0.5, 0.6618], ["La", "4o", 0.2303, 0.2406, 0.1667], ["Ru", "1a", 0, 0, 0], ["Rh", "2l", 0.5, 0.25, 0.5], ["Pt", "1b", 0, 0.5, 0]]}}, "values": {"formation_energy_eV_per_atom": -0.578, "energy_above_hull_meV_per_atom": 38, "cohesive_energy_eV_per_atom": 5.1, "band_gap_eV": 0.0, "states_at_fermi_level_per_eV_per_atom": 0.87, "unenhanced_sommerfeld_coefficient_mJ_per_K2_per_mol_of_atoms": 2.05, "density_g_per_cm3": 6.7, "volume_Å3_per_atom": 33.31, "magnetic_order": "none", "formation_energy_with_spin_orbit_eV_per_atom": -0.572, "band_gap_with_spin_orbit_eV": 0.0, "states_at_fermi_level_with_spin_orbit_per_eV_per_atom": 0.84, "dimensions_of_bonding": 3, "is_polar": false, "nearest_neighbours_Å": {"La–Ru": 2.8, "La–Rh": 2.83, "La–Pt": 2.92}, "neighbours": {"La1": "2 Rh at 2.88 Å, 1 Ru at 2.93 Å and 9 La at 3.84 to 4.15 Å", "La2": "2 Rh at 2.83 Å, 1 Pt at 3.00 Å and 1 La at 3.70 Å", "La3": "1 Ru at 2.80 Å, 1 Pt at 2.92 Å, 1 Rh at 2.96 Å and 10 La at 3.78 to 4.25 Å", "Ru": "6 La (4 at 2.80 and 2 at 2.93 Å) [octahedron, angles 85 to 95°]", "Rh": "6 La (2 at 2.83, 2 at 2.88 and 2 at 2.96 Å) [octahedron, angles 81 to 97°]", "Pt": "6 La (4 at 2.92 and 2 at 3.00 Å) [octahedron, angles 81 to 99°]"}, "lowest_mixture_of_other_formulas": [{"formula": "La5Rh3", "space_group": "P-1", "share_of_atoms": 0.333, "formation_energy_eV_per_atom": -0.67, "structure_is_from": "Alexandria"}, {"formula": "La7Pt3", "space_group": "P6_3mc", "share_of_atoms": 0.278, "formation_energy_eV_per_atom": -0.844, "structure_is_from": "the Materials Project"}, {"formula": "La2Ru", "space_group": "Pnma", "share_of_atoms": 0.25, "formation_energy_eV_per_atom": -0.319, "structure_is_from": "OQMD"}, {"formula": "La7Rh3", "space_group": "P6_3mc", "share_of_atoms": 0.139, "formation_energy_eV_per_atom": -0.572, "structure_is_from": "the Materials Project"}], "energy_above_that_mixture_meV_per_atom": 38}, "notes_on_the_results": {"notes": ["No lower state came from starting with parallel or opposed spins."]}, "run_times": {"relaxation_and_ground_state": ["The learned potential PET-MAD, first guess at the structure, which DFT may not use (12 atoms): 15 s on 4 vCPUs (AMD EPYC).", "r²SCAN single point, 2 runs (12 atoms): 23 s (90 k-points, light settings) and 1.9 min (36 k-points, spin-polarised) on 4 vCPUs (AMD EPYC).", "r²SCAN single point, 19 runs (12 atoms): from 12 s to 34 s (both of those: 90 k-points, spin-polarised, light settings) on 16 vCPUs (AMD EPYC), summing to 6.4 min.", "r²SCAN relaxation (12 atoms, 96 k-points, 6 steps): 27 s on 16 vCPUs (AMD EPYC).", "r²SCAN single point with band energies (12 atoms, 108 k-points, bands at 186 k-points): 36 s on 16 vCPUs (AMD EPYC).", "r²SCAN single point with density of states (12 atoms, 54 k-points, 432-point k-mesh for the density of states): 17 s on 16 vCPUs (AMD EPYC).", "r²SCAN+SOC single point with density of states (12 atoms, 54 k-points, 432-point k-mesh for the density of states): 96 s on 16 vCPUs (AMD EPYC).", "Together these used 2.7 vCPU-hours."]}}